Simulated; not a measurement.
{"formula": "BaLaBS4", "space_group": "P2_1/m", "property": "lattice thermal conductivity", "of": {"temperature_K": 600}, "method": {"name": "the phonons' Boltzmann equation with three-phonon, four-phonon and isotope scattering, and wave-like tunnelling between branches, on forces from r²SCAN", "program": "The DFT code, phono3py 4.13 and FourPhonon 1.3, with our own scripts for the force constants", "known_error": "In our tests near 300 K, some in PBEsol, crystals that were too anharmonic for this method or had imaginary modes came out at 0.3 to 4 times the measured value."}, "notes": ["The crystal is taken as perfectly ordered, and any mixing of its elements on one kind of site, as in a solid solution, would usually lower the conductivity, and greatly if their masses differ widely.", "An element's sites are numbered in the order in which the structure lists them.", "Wavevectors q are in the reciprocal axes of the conventional cell.", "The remaining notes are on the crystal's structure and ground state.", "The gap in r²SCAN is typically 20 to 30% too narrow, by our tests."], "caution": "Some of these results are doubtful; see the notes after them.", "values": {"conductivity_W_per_m_K": null}, "structure": {"cell": {"a": 6.136, "b": 6.484, "c": 8.634, "beta": 108.96}, "sites": [["Ba", "2e", 0.2011, 0.25, 0.4206], ["La", "2e", 0.281, 0.25, 0.9552], ["B", "2e", 0.6961, 0.25, 0.7986], ["S", "2e", 0.8564, 0.25, 0.0383], ["S", "2e", 0.8943, 0.25, 0.6622], ["S", "4f", 0.4991, 0.509, 0.2482]], "relaxed_in": "r²SCAN", "starting_structure": "a calculated one from the Alexandria database"}, "ground_state": {"method": "r²SCAN", "program": "dft", "energy_above_hull_meV_per_atom": 0, "magnetic_order": "none"}, "notes_on_the_results": {"notes": ["The conductivity isn't settled, since at 600 K the calculated widths of its phonons are on average 10.8% of their frequencies, and we trust this perturbation theory only up to 8%. Without four-phonon scattering, whose calculated rates are unsure once they are so high, the mean width would be 6.4%. The fitted force constants give no imaginary phonon.", "The solution itself came to 0.55 W/(m K), as a mean over directions. That and the figures below may be far off, and count as no values. In our tests, crystals that were too anharmonic mostly came out at 0.4 to 0.9 times their measured conductivities, but CuI at 4 times. The force constants were fitted to the forces in 100 randomly displaced supercells, with Born charges found by perturbation theory with r²SCAN.", "By direction, the solution came to 0.48 W/(m K) along a, 0.60 along b and 0.62 along c, and its principal values are 0.44, 0.60 and 0.62. The lowest lies 8° from the normal to b and c.", "The heat capacity is 1.71 MJ/(m³ K). In displacements as large as classical thermal motion's, the cubic forces are 24% of the harmonic ones. The strongest bonds set that figure, which says little of a loosely held atom. Over all the modes, most of which carry little heat, the phonons' widths are on average 10.8% of their frequencies, and would be 6.4% without four-phonon scattering. Four-phonon collisions make 27% of the scattering of those that carry the heat.", "Half of the heat is carried by phonons below 35 cm⁻¹, and nine tenths below 200, in a spectrum that reaches 648 and whose widest gap runs from 391 to 548. Half is carried by free paths of over 5.3 nm, in modes that hold 0.47% of the heat capacity. Half is carried by phonons that are faster than 2.3 km/s, and half by those that live longer than 2.1 ps. These medians follow whichever modes still carry the heat, so more scattering can raise them.", "By frequency, in steps of 50 cm⁻¹ from zero, the shares of the heat are 64, 15, 5, 6, 2 and 5%, with 3% above 300. By branch, counted from the lowest at each wavevector, the first 6 carry 21, 23, 23, 2, 2 and 2%, and the other 36 together 28%.", "These are the 8 modes with the largest shares of the heat on this mesh of 567 wavevectors, each with its number of equivalent wavevectors, its frequency, speed and lifetime, and their joint share: branch 3 at q = (0, 0, 1/7), ×2, 27 cm⁻¹, 4.5 km/s, 15 ps, 7.0%; branch 3 at q = (1/9, 0, 0), ×2, 23 cm⁻¹, 4.2 km/s, 11 ps, 5.1%; branch 2 at q = (0, 1/9, 0), ×2, 16 cm⁻¹, 2.7 km/s, 19 ps, 3.5%; branch 2 at q = (0, 0, 1/7), ×2, 15 cm⁻¹, 2.6 km/s, 21 ps, 3.4%; branch 2 at q = (1/9, 0, 0), ×2, 17 cm⁻¹, 3.4 km/s, 10 ps, 3.0%; branch 1 at q = (0, 0, 1/7), ×2, 14 cm⁻¹, 3.2 km/s, 12 ps, 2.8%; branch 1 at q = (1/9, 0, −1/7), ×2, 14 cm⁻¹, 2.6 km/s, 13 ps, 2.3%; branch 2 at q = (1/9, 1/9, 0), ×4, 24 cm⁻¹, 2.7 km/s, 5.5 ps, 1.8%. The modes nearest Γ also stand for the longer waves that the mesh misses, so their shares, and those of the lowest frequencies, depend on the mesh. The four-phonon rates are sampled at random, so the lifetime and share of a mode that is scattered mostly that way can be far off.", "It would be 32% higher without four-phonon scattering, 1% higher with one isotope of each element, and the same by relaxation times, which treat every collision as resisting the flow. Tunnelling between modes gives 40% of it, or 0.22 W/(m K), which is left out of the shares of the heat above. Our own correction for the longest sound waves, which phono3py's mesh samples poorly, gives 10% of the conductivity. In grains of 100 nm, whose walls scatter every phonon, it is 0.51 W/(m K), or 93% as much. That includes 0.22 W/(m K) of tunnelling, which was calculated again with the walls' scattering added to the modes' widths. Of the heat in those grains, tunnelling aside, half is carried below 39 cm⁻¹ and nine tenths below 212, and the lowest three branches carry 61%. With tunnelling, the conductivity within such a grain is 0.44 W/(m K) along a, 0.57 along b and 0.54 along c. Tunnelling isn't calculated again for the mean values without four-phonon scattering and with one isotope of each element, but is held at 0.22 W/(m K).", "By the fitted force constants, the lowest optical mode at Γ is 47 cm⁻¹, moving the atoms mostly along b, with 60% of its kinetic energy on S (45% on S1 and 12% on S3) and 37% on La; and the lowest mode of the waves that double the cell, at q = (1/2, 0, 1/2), is 36 cm⁻¹, with 56% of its kinetic energy on Ba, 24% on S (12% on S3) and 17% on La. Under 40 cm⁻¹ the fit can be off by tens of cm⁻¹, and can hide a weak instability. A mode can be low because its atoms are heavy, so these shares needn't show which atom is held most loosely.", "At 600 K its phonons are strongly damped. Heat then also shifts their frequencies, which is left out, and can change the value by a third or more.", "A separate calculation of its harmonic spectrum, by frozen waves, found no imaginary mode at its own wavevectors."]}, "run_times": {"this_property": ["Drawing of randomly displaced supercells: 2 s on 4 vCPUs (AMD EPYC).", "r²SCAN single point, 100 runs: from 5 s (56 atoms, 4 k-points) to 26 s (70 atoms, 12 k-points) on 16 vCPUs (AMD EPYC), summing to 20 min.", "r²SCAN single point, 4 runs (42 atoms, 6 k-points): 19 to 21 s each on 4 vCPUs (AMD EPYC), summing to 80 s.", "r²SCAN DFPT permittivity and Born charges with their ground state (14 atoms, 54 k-points, further k-points of its own for the field's response): 20 s on 16 vCPUs (AMD EPYC).", "phono3py and FourPhonon, phonon Boltzmann transport with three-phonon scattering and randomly sampled four-phonon processes, after a fit of force constants to given forces (14 atoms, 567 three-phonon q-points): 5.1 min on 16 vCPUs (AMD EPYC).", "Together these used 7.0 vCPU-hours."]}}